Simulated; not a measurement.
{"formula": "Ca2ZnIn8", "space_group": "P4/mmm", "property": "electric field gradients and quadrupole couplings", "method": {"name": "r²SCAN", "program": "dft", "known_error": "In our tests on 74 crystals, 83 quadrupole couplings of various elements lay typically 10% from the measured ones, and within 25% four times in five, though small ones can be far off."}, "notes": ["The gradients are for atoms at rest. Vzz is the tensor's principal value of largest size. A coupling is the size of eQVzz/h, for the isotope's tabulated quadrupole moment Q (Stone, IAEA, INDC(NDS)-0833, 2021). A site's number counts its element's sites in the structure's order.", "Spin–orbit coupling is left out, which can move the gradients at and beside In. In our tests it moved some heavy elements' by next to nothing, and Bi's in Bi₂Se₃ by over half."], "caution": "Some of these results are doubtful; see the notes after them.", "structure": {"cell": {"a": 4.81, "c": 11.983}, "sites": [["Ca", "2g", 0, 0, 0.3121], ["Zn", "1a", 0, 0, 0], ["In", "2e", 0, 0.5, 0.5], ["In", "2h", 0.5, 0.5, 0.3046], ["In", "4i", 0, 0.5, 0.1279]], "relaxed_in": "r²SCAN", "starting_structure": "a calculated one from the Alexandria database"}, "values": {"sites": {"Ca": {"Vzz_1e21_V_per_m2": -0.07, "asymmetry": 0.0, "isotope": "43Ca", "quadrupole_coupling_size_MHz": 0.071, "highest_NQR_line_MHz": 0.015}, "Zn": {"Vzz_1e21_V_per_m2": null}, "In1": {"Vzz_1e21_V_per_m2": 8.01, "asymmetry": 0.71, "Vzz_axis": "at right angles to c", "isotope": "115In", "quadrupole_coupling_size_MHz": 150, "highest_NQR_line_MHz": 23.9}, "In2": {"Vzz_1e21_V_per_m2": 6.92, "asymmetry": 0.0, "Vzz_axis": "along c", "isotope": "115In", "quadrupole_coupling_size_MHz": 129, "highest_NQR_line_MHz": 21.5}, "In3": {"Vzz_1e21_V_per_m2": 8.47, "asymmetry": 0.23, "Vzz_axis": "at right angles to c", "isotope": "115In", "quadrupole_coupling_size_MHz": 158, "highest_NQR_line_MHz": 26.2}}}, "ground_state": {"method": "r²SCAN", "program": "dft", "energy_above_hull_meV_per_atom": 34, "magnetic_order": "none"}, "notes_on_the_results": {"notes": ["In 10²¹ V/m², Vzz comes out as −0.34 (asymmetry 0.00) at Zn. That isn't given as a value, since it changes much with the k-points.", "By Löwdin's projections, In1's p orbital along the axis of Vzz holds 0.55 electrons, and the two across it 0.70 each on average; In2's p orbital along the axis of Vzz holds 0.59 electrons, and the two across it 0.72 each on average; In3's p orbital along the axis of Vzz holds 0.57 electrons, and the two across it 0.77 each on average. These counts move charge from anions to cations, so they compare only between sites with like neighbours, and to about 0.03 electron. In our tests an imbalance of under 0.2 electron followed the gradient poorly.", "At Ca, a coarser mesh of k-points may change the gradient by up to a quarter, or by 0.04 × 10²¹ V/m² where it is small."]}, "run_times": {"this_property": ["r²SCAN single point with electric field gradients (11 atoms, 726 k-points): 12 s on 16 vCPUs (AMD EPYC).", "r²SCAN single point with electric field gradients (11 atoms, 300 k-points): 28 s on 4 vCPUs (AMD EPYC).", "r²SCAN single point (11 atoms, 300 k-points): 31 s on 4 vCPUs (AMD EPYC).", "Together these used 7.1 vCPU-minutes."]}}